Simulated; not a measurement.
{"formula": "Ag2SiF6", "space_group": "C2/m", "property": "effective masses", "method": {"name": "r²SCAN without spin–orbit coupling or phonons, as the bare bands' conductivity masses, averaged over each edge's carriers at 300 K", "program": "The DFT code and BoltzTraP2 26.3.1", "known_error": "We have no test on bands as narrow as its holes', whose masses depend strongly on the functional, and whose real carriers often hop as small polarons, while in our tests the electrons' masses of 12 semiconductors were 8% off HSE06's."}, "notes": ["A carrier's mass is the harmonic mean over directions.", "The distance to the next band is the least at one k-point, among the states within 0.1 eV of the edge.", "A density-of-states mass gives the effective density of states at 300 K, and can lie under the conductivity mass where a band isn't parabolic.", "Coordinates of k are in the reciprocal axes of the conventional cell.", "The remaining notes are on the crystal's structure and ground state.", "r²SCAN puts Cu's and Ag's filled d levels too high, so such a compound's gap is typically 1 to 2 eV too narrow, and can close."], "structure": {"cell": {"a": 9.436, "b": 5.349, "c": 5.893, "beta": 128.36}, "sites": [["Ag", "4i", 0.2221, 0, 0.7163], ["Si", "2a", 0, 0, 0], ["F", "4i", 0.219, 0, 0.3041], ["F", "8j", 0.048, 0.2238, 0.853]], "relaxed_in": "r²SCAN", "starting_structure": "a calculated one from the Open Quantum Materials Database"}, "values": {"electron_mass_mₑ": 0.56, "electron_masses_by_direction_mₑ": {"at 2° from c": 0.51, "along b": 0.59, "at 2° from the normal to the bc plane": 0.61}, "electron_density_of_states_mass_mₑ": 0.56, "effective_density_of_conduction_states_at_300_K_per_cm3": 1.1e+19, "conduction_bottom_at": "Γ", "distance_to_the_next_conduction_band_eV": 3.62, "hole_mass_mₑ": 12, "hole_masses_by_direction_mₑ": {"at 11° from the normal to the ab plane": 7.5, "along b": 16, "at 11° from a": 21}, "hole_density_of_states_mass_mₑ": 11, "effective_density_of_valence_states_at_300_K_per_cm3": 9.3e+20, "valence_top_at": "zone-boundary point k = (1, 0, 0)", "distance_to_the_next_valence_band_eV": 0.01}, "ground_state": {"method": "r²SCAN", "program": "dft", "energy_above_hull_meV_per_atom": 0, "magnetic_order": "none"}, "notes_on_the_results": {"notes": ["The remaining notes are on the crystal's structure and ground state.", "The crystal's relaxation began in space group P2_1/c with 18 atoms in the primitive cell, and ended within 0.03 Å of the higher symmetry of space group C2/m."]}, "run_times": {"this_property": ["r²SCAN single point with band energies, 2 runs (9 atoms, 75 k-points): 16 s (bands at 129 k-points) and 19 s (bands at 150 k-points) on 4 vCPUs (AMD EPYC).", "r²SCAN single point with band energies, 3 runs (9 atoms, 75 k-points): from 6 s (bands at 320 k-points) to 9 s (bands at 307 k-points) on 16 vCPUs (AMD EPYC), summing to 23 s.", "BoltzTraP2, band interpolation and Boltzmann transport (9 atoms, 10 bands, 546 irreducible k-points): 14 s on 4 vCPUs (AMD EPYC).", "Together these used 9.4 vCPU-minutes."]}}